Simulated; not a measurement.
{"formula": "Ni2Pd6Au", "space_group": "C2/m", "property": "Mössbauer parameters", "of": {"nucleus": "197Au"}, "method": {"name": "r²SCAN", "program": "dft", "known_error": "Those of linear gold(I) were 11 to 38% too small, and those of square-planar gold(III) up to 1.9 mm/s off, most of all where the measured one is near zero. These runs use the DFT code's usual PAW data, as the ground state did."}, "notes": ["The hyperfine field rests on the calculated magnetic order, leaves out its orbital and dipolar parts, which can be as large, and isn't given as a value. It has hardly been tested at this nucleus, and may be several times off.", "Spin–orbit coupling is left out, which can move the gradients at and beside Au. In our tests it moved some heavy elements' by next to nothing, and Bi's in Bi₂Se₃ by over half.", "The gradients are those of the magnetic state, whose order, uneven filling of the orbitals or slight distortion can give a site a gradient or an asymmetry that the structure's symmetry forbids.", "The remaining notes are on the crystal's structure and ground state.", "r²SCAN can give a metal moments that are too large, or that the real one lacks, and can choose the wrong order."], "structure": {"cell": {"a": 8.74, "b": 3.907, "c": 8.145, "beta": 110.64}, "sites": [["Ni", "4i", 0.3421, 0, 0.443], ["Pd", "4i", 0.0198, 0, 0.3481], ["Pd", "4i", 0.3151, 0, 0.7539], ["Pd", "4i", 0.3395, 0, 0.1218], ["Au", "2a", 0, 0, 0]], "relaxed_in": "r²SCAN", "starting_structure": "a calculated one from the Alexandria database"}, "values": {"sites": {"Au": {"isomer_shift_mm_per_s": null, "quadrupole_splitting_mm_per_s": 0.3, "Vzz_1e21_V_per_m2": 2.65, "asymmetry": 0.58, "Vzz_axis": "along b", "contact_hyperfine_field_T": null}}}, "ground_state": {"method": "r²SCAN", "program": "dft", "energy_above_hull_meV_per_atom": 15, "magnetic_order": "ferromagnetic"}, "notes_on_the_results": {"notes": ["The parameters are for atoms at rest. Velocities are for the γ ray of 77.3 keV. The splitting has the sign of eQVzz, for the ground level's tabulated quadrupole moment Q of +547 mb (Stone, IAEA, INDC(NDS)-0833, 2021).", "At Au the isomer shift comes out as +1.48 mm/s.", "At Au the calculation gives a contact hyperfine field of −23.7 T, counted as positive along the crystal's net spin moment.", "The isomer shift is against a source in Pt, from the density at the nucleus by a straight line that is fitted to the measured shifts of 12 sites. It misses those by nearly a fifth of their range, so the shift isn't given as a value."]}, "run_times": {"this_property": ["r²SCAN single point with electric field gradients (9 atoms, 3,267 k-points, spin-polarised): 6.8 min on 16 vCPUs (Intel Xeon).", "r²SCAN single point with electric field gradients on a coarser k-mesh as a check (9 atoms, 1,512 k-points, spin-polarised): 3.2 min on 16 vCPUs (Intel Xeon).", "Together these used 2.7 vCPU-hours."]}}